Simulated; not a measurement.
{"formula": "FeNi2", "space_group": "Pnma", "property": "magnetocrystalline anisotropy and orbital moments", "method": {"name": "r²SCAN with spin–orbit coupling, in the projected form, by second variation, summed by tetrahedra, without the spins' canting", "program": "dft", "known_error": "On 20 ferromagnetic metals in our tests, given their measured structures and orders, it had the measured easy direction for 16 and the anisotropy constant within a factor of two for 10, but another order can reverse its sign. r²SCAN has no unique form for spins that can tilt. On 60 random magnets with small cells, in the DFT code but with smearing, older PAW data and coarser k-meshes, the spin–orbit part in its multicollinear form, which we trust less, differed from the projected form's by a median of 21%, and had the other sign for 6."}, "notes": ["The anisotropy is for 0 K, and includes the dipolar energy. We haven't tested the orbital moments against measurements.", "An element's sites are numbered as they come in the structure.", "The remaining notes are on the crystal's structure and ground state.", "r²SCAN puts the magnetic metals Cr, Fe and Co too low in energy beside many of their compounds, so one that has been made can seem unstable, most of all where that element is among its competing phases.", "r²SCAN can give a metal moments that are too large, or that the real one lacks, and can choose the wrong order."], "caution": "Some of these results are doubtful; see the notes after them.", "structure": {"cell": {"a": 4.969, "b": 3.557, "c": 7.48}, "sites": [["Fe", "4c", 0.1411, 0.25, 0.0911], ["Ni", "4c", 0.1134, 0.25, 0.7547], ["Ni", "4c", 0.1352, 0.25, 0.419]], "relaxed_in": "r²SCAN", "starting_structure": "a calculated one from the Alexandria database"}, "values": {"anisotropy_constant_MJ_per_m3": 0.0083, "anisotropy_energy_meV_per_magnetic_atom": 0.0006, "easy_axis": "b", "hard_axis": "c", "direction_is_clear_of_the_k_point_error": false, "spin_magnetisation_T": 1.58, "orbital_moments_μB": {"spins along b": {"Fe": 0.054, "Ni1": 0.045, "Ni2": 0.044}, "spins along a": {"Fe": 0.053, "Ni1": 0.048, "Ni2": 0.042}}}, "measured": ["Measured on FeNi2 (alloy, Fm-3m): saturation moment per atom 1.444 μB (2 K, SQUID)."], "ground_state": {"method": "r²SCAN", "program": "dft", "energy_above_hull_meV_per_atom": 20, "magnetic_order": "ferromagnetic"}, "notes_on_the_results": {"notes": ["Spin–orbit coupling is added to the collinear state by second variation. In r²SCAN the spin moments within atomic spheres are Fe 3.12, Ni1 0.81, Ni2 0.81 μB. The magnetic atoms are taken to be those of Fe, Ni1 and Ni2.", "The easiest direction comes out as b. Spins along a cost 0.0006 meV per magnetic atom more, and along c, the hardest, 0.0096. The barrier between the first two is K = 0.0083 MJ/m³, to within about 0.0215 from the k-points and how they are summed. K is too near its error, so which direction is easier isn't settled.", "In meV per magnetic atom, the energy along a less that along b is made of −0.0011 from spin–orbit coupling in second variation with smearing, −0.0012 from removing the smearing and +0.0029 from the dipolar fields between the atoms (without a sample's shape). Half the change in each element's spin–orbit energy is Fe +0.0048, Ni −0.0055. That splits what two elements cause together equally between them, and would add up to the first part if second order were exact. The shares leave out what removing the smearing adds, so they are at best a rough guide to which element causes the anisotropy.", "Orbital moments are means over a site's atoms, projected on orthogonalised (Löwdin) atomic orbitals, in second variation, and positive where parallel to the atom's spin.", "The anisotropy field 2|K|/M would be 0.0132 T and the hardness 0.06, but no field, magnetic hardness or energy product is given as a value, since K's sign isn't settled.", "The elements' parts nearly cancel, so second variation may be far off a self-consistent result.", "The dipolar part is summed over the spin density of the run without spin–orbit coupling. It leaves out each atom's field on itself, taking an atom to be all the points that lie nearest to it. With touching spheres as the atoms, it would be +0.0028 meV per magnetic atom, in place of +0.0029.", "In its projected form, r²SCAN sees the spin density only along the direction that is being tested, so a tilt of the spins away from that direction has no exchange field. Symmetry lets the spins cant when they lie along some of these directions. The projected form leaves out the energy of that canting, which can exceed the whole anisotropy, and reverse its sign.", "The finest k-mesh has 2,880 points. The directions' energies are summed on it by tetrahedra, which have no smearing but converge more slowly with the k-mesh. The density, the spin and orbital moments and the elements' shares have a Gaussian smearing of 0.1 eV. The PAW data and the cutoff, of 561 eV, are the defaults of the DFT code."]}, "run_times": {"this_property": ["r²SCAN single point (12 atoms, 360 k-points, spin-polarised): 70 s on 8 vCPUs (Intel Xeon).", "NumPy and SciPy, dipolar sum over the spin density: 10 s on 8 vCPUs (Intel Xeon).", "r²SCAN single point with force-theorem magnetic anisotropy, continued from the converged state (12 atoms, 360 k-points, 2,880-point k-mesh for the non-self-consistent bands, spin-polarised): 11 min on 8 vCPUs (Intel Xeon).", "Together these used 1.7 vCPU-hours."]}}